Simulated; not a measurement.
{"material": "HfO2, as a (011) film at -2% biaxial strain", "series": ["HfO2, in a cell of 32 formula units, as a film at -2% strain: the film's plane changes", "Fluorite oxides, in a cell of 32 formula units, as a (011) film at -2% strain: the host changes", "HfO2, in a cell of 32 formula units, as a (011) film: the strain changes"], "method": "Plane-wave PAW DFT in our DFT code, with static nuclei, in a neutral periodic cell of 32 formula units, Hf32O64. Structures were searched with the learned potential PET-MAD, which also proposed the steps, and relaxed on r²SCAN+rVV10's forces at the k-point (¼, ¼, ¼). Values in r²SCAN, PBEsol and LDA are each relaxed again in that functional, on its own lattice, and HSE06's are single points on the r²SCAN+rVV10 structures. Energies, gaps and charges are taken on four k-points that include Γ, after a search for lower electronic states, which also tries spin in the main method, and in the others if the gap is narrow. A gap is between the last filled and the first empty level there, a defect's included. The smooth cutoff is centred at 570 eV, or 510 eV in HSE06. The film is a bulk cell with no surfaces, whose plane is held at this strain from the same composition's stress-free polar phase (positive is tensile). It can stretch and shear out of that plane. The polar phase's long axis is a, its polar and spacer layers alternate along b, and its polar axis is c. Space groups are those of the pure oxides. Each phase was tested for a plateau by relaxing its atoms further, towards 0.001 eV/Å, and then its cell if they moved, and any fall of over 0.5 meV per formula unit was kept. Coordinations are Hoppe's effective ones, with their weighted bond lengths. Each rival phase is clamped to the same plane, in the lowest of the orientations that fit it best. The polar phase has the film's named orientation, and is listed again in its own lowest one, which is the fair match for its rivals. Lattices are in the first one's axes. The other methods keep the main one's orientations, which needn't be their lowest, as the functionals differ in how far they favour a denser one. A phase that wasn't found may last in an orientation that fits less well. Two cells' levels are lined up by the mean electrostatic potential at their O atoms. There is no vibrational, surface or interface energy.", "known_errors": ["The checks against measurements give mean differences, for r²SCAN+rVV10 unless another method is named. Our marks were set beforehand. A value's is in brackets, and changes between compositions or stresses have to be within 50% of their size, with 80% going the right way.", "The polar phase's lattice constants, against measured ones of HfO2 with Ce, Y or Zr and of ZrO2: 0.6% off on 16 values (mark 1%). This met our marks.", "The HSE06 gap, against a film of Hf0.5Zr0.5O2: 6% too high on 1 value (mark 10%). This met our marks.", "The tetragonal phase's energy over the monoclinic's at 0 K, against the heats of that change in hot HfO2 and ZrO2: 28% too high on 2 values (mark 30%); the change is 98% off. This missed our marks.", "Whether the dopants with which one lab found a high remanent polarisation (Y, La, Sr, Ba, Nd, Sm and Er) favour polar over monoclinic HfO2, at 6.25%, more than those with a low one (Al, Ga, In, Mg, Co and Ni): 42 of 42 pairs go the right way. This met our marks. The order within either group wasn't tested.", "Which way HfO2's phases move with more Y, Sr, Ba, Mg or Ce, against experiment: 5 of 6 go the right way. This met our marks. The wrong one is Mg's.", "Other dopants weren't checked, nor the effects of vacancies or strain.", "VASP's r²SCAN+rVV10 differs by 6% on 23 energies (of 36 meV per formula unit on average).", "In undoped crystals, on 33 energies (of 47 meV per formula unit on average), the differences from the RPA are 6% for r²SCAN+rVV10, 33% for r²SCAN, 13% for PBEsol, 35% for LDA and 50% for HSE06.", "A doped cell's stress-free phases are searched twice, the second time harder. So a lower form may remain.", "Another quasi-random arrangement of the dopants changed 84 energies between phases by 24% on average, and 28 meV per formula unit at most."], "energy_over_the_polar_phase_meV_per_formula_unit": {"monoclinic (P2₁/c)": {"r²SCAN+rVV10": -39.9, "r²SCAN": -58.7, "PBEsol": -51.7, "LDA": -36.7, "HSE06": -85.7, "methods_agree_on_the_sign": "yes"}, "antipolar orthorhombic (Pbca)": {"r²SCAN+rVV10": -24.2, "r²SCAN": -21.4, "PBEsol": -20.5, "LDA": -21.5, "HSE06": -19.4, "methods_agree_on_the_sign": "yes"}, "best-oriented polar": {"r²SCAN+rVV10": 0.0, "r²SCAN": 0.0, "PBEsol": 0.0, "LDA": 0.0, "HSE06": 0.0, "methods_agree_on_the_sign": "too close to tell"}}, "lowest_of_these": {"r²SCAN+rVV10": "monoclinic", "r²SCAN": "monoclinic", "PBEsol": "monoclinic", "LDA": "monoclinic", "HSE06": "monoclinic"}, "changes": {"from": "HfO2, as a (011) film at 0% biaxial strain", "the monoclinic (P2₁/c) phase's energy over that of the polar phase in the film's named orientation, in meV per formula unit": {"r²SCAN+rVV10": -105.0, "r²SCAN": -105.3, "PBEsol": -102.0, "LDA": -106.2, "HSE06": -107.8, "methods_agree_on_the_sign": "yes"}, "the antipolar orthorhombic (Pbca) phase's energy over that of the polar phase in the film's named orientation, in meV per formula unit": {"r²SCAN+rVV10": -4.9, "r²SCAN": -6.1, "PBEsol": -4.2, "LDA": -3.2, "HSE06": -5.5, "methods_agree_on_the_sign": "yes"}, "the best-oriented polar phase's energy over that of the polar phase in the film's named orientation, in meV per formula unit": {"r²SCAN+rVV10": 0.0, "r²SCAN": 0.0, "PBEsol": 0.0, "LDA": 0.0, "HSE06": 0.0, "methods_agree_on_the_sign": "too close to tell"}, "the polar phase's gap, in eV": {"r²SCAN+rVV10": -0.01, "r²SCAN": 0.0, "PBEsol": -0.01, "LDA": -0.03, "HSE06": 0.0, "methods_agree_on_the_sign": "too close to tell"}, "the polar phase's last filled and first empty levels, in eV": {"HSE06": [0.05, 0.05]}}, "phases": {"polar orthorhombic (Pca2₁)": {"search": "PET-MAD relaxed 1 start, of which 1 kept this phase, and r²SCAN+rVV10 refined 1.", "r²SCAN+rVV10": {"a_b_c_A": [5.126, 5.023, 5.033], "angles_deg": [87.8, 90.0, 90.0], "volume_per_cation_site_A3": 32.37, "by_element": {"Hf": {"coordination": 6.8, "bond_A": 2.119, "bader_charge_e": 2.73}, "O": {"coordination": 3.4, "bond_A": 2.117, "bader_charge_e": -1.36}}, "mean_anion_shifts_from_fluorite_A": {"tetragonal_along_a": 0.34, "polar_along_c": 0.297, "antipolar_along_c": 0.289}, "mean_stress_in_the_plane_GPa": -8.4}, "r²SCAN": {"a_b_c_A": [5.142, 5.034, 5.047], "angles_deg": [87.8, 90.0, 90.0]}, "PBEsol": {"a_b_c_A": [5.124, 5.023, 5.032], "angles_deg": [87.8, 90.0, 90.0]}, "LDA": {"a_b_c_A": [5.079, 4.984, 4.988], "angles_deg": [87.8, 90.0, 90.0]}, "gap_eV": {"r²SCAN+rVV10": 4.97, "r²SCAN": 4.98, "PBEsol": 4.37, "LDA": 4.34, "HSE06": 6.14}}, "monoclinic (P2₁/c)": {"search": "PET-MAD relaxed 2 starts, of which 2 kept this phase, and r²SCAN+rVV10 refined 2.", "r²SCAN+rVV10": {"a_b_c_A": [5.126, 5.115, 5.37], "angles_deg": [83.3, 90.0, 90.0], "volume_per_cation_site_A3": 34.96, "by_element": {"Hf": {"coordination": 6.5, "bond_A": 2.127, "bader_charge_e": 2.73}, "O": {"coordination": 3.3, "bond_A": 2.13, "bader_charge_e": -1.36}}, "mean_stress_in_the_plane_GPa": 4.6}, "r²SCAN": {"a_b_c_A": [5.142, 5.126, 5.384], "angles_deg": [83.4, 90.0, 90.0]}, "PBEsol": {"a_b_c_A": [5.124, 5.116, 5.368], "angles_deg": [83.3, 90.0, 90.0]}, "LDA": {"a_b_c_A": [5.079, 5.076, 5.32], "angles_deg": [83.3, 90.0, 90.0]}, "gap_eV": {"r²SCAN+rVV10": 4.81, "r²SCAN": 4.83, "PBEsol": 4.19, "LDA": 4.15, "HSE06": 5.94}, "last_filled_and_first_empty_levels'_shifts_from_the_polar_phase_eV": {"HSE06": [-0.08, -0.28]}}, "antipolar orthorhombic (Pbca)": {"search": "PET-MAD relaxed 5 starts, of which 5 kept this phase, and r²SCAN+rVV10 refined 2.", "r²SCAN+rVV10": {"a_b_c_A": [5.126, 4.995, 5.037], "angles_deg": [88.1, 90.0, 90.0], "volume_per_cation_site_A3": 32.23, "by_element": {"Hf": {"coordination": 6.9, "bond_A": 2.12, "bader_charge_e": 2.73}, "O": {"coordination": 3.5, "bond_A": 2.118, "bader_charge_e": -1.36}}, "mean_stress_in_the_plane_GPa": -8.3}, "r²SCAN": {"a_b_c_A": [5.142, 5.007, 5.051], "angles_deg": [88.1, 90.0, 90.0]}, "PBEsol": {"a_b_c_A": [5.124, 4.996, 5.036], "angles_deg": [88.0, 90.0, 90.0]}, "LDA": {"a_b_c_A": [5.079, 4.957, 4.993], "angles_deg": [88.0, 90.0, 90.0]}, "gap_eV": {"r²SCAN+rVV10": 4.93, "r²SCAN": 4.93, "PBEsol": 4.32, "LDA": 4.3, "HSE06": 6.11}, "last_filled_and_first_empty_levels'_shifts_from_the_polar_phase_eV": {"HSE06": [-0.15, -0.18]}}, "tetragonal (P4₂/nmc)": {"search": "PET-MAD relaxed 3 starts, of which 2 kept this phase, and r²SCAN+rVV10 refined 1.", "not_found": "In r²SCAN+rVV10 it distorted past our own limits for counting it as that phase. It ended 0.42 Å rms from the pure tetragonal phase, with 16 atoms over 0.7 Å from its sites, and 29% of the way to the antipolar phase. That end lies at +14.4 meV per formula unit from the polar phase."}, "non-polar orthorhombic (Pbcn)": {"search": "PET-MAD relaxed 2 starts, of which 0 kept this phase, and r²SCAN+rVV10 refined 1.", "not_found": "In r²SCAN+rVV10 it relaxed to a structure nearer to the monoclinic phase. It ended 0.07 Å rms from the pure monoclinic phase, with 0 atoms over 0.7 Å from its sites, and 15% of the way to the Pbcn phase. That end lies at -39.9 meV per formula unit from the polar phase."}, "best-oriented polar": {"search": "PET-MAD relaxed 6 starts, of which 6 kept this phase, and r²SCAN+rVV10 refined 4.", "r²SCAN+rVV10": {"a_b_c_A": [5.126, 5.023, 5.033], "angles_deg": [87.8, 90.0, 90.0], "volume_per_cation_site_A3": 32.37, "by_element": {"Hf": {"coordination": 6.8, "bond_A": 2.119, "bader_charge_e": 2.73}, "O": {"coordination": 3.4, "bond_A": 2.117, "bader_charge_e": -1.36}}, "mean_stress_in_the_plane_GPa": -8.4}, "r²SCAN": {"a_b_c_A": [5.142, 5.034, 5.047], "angles_deg": [87.8, 90.0, 90.0]}, "PBEsol": {"a_b_c_A": [5.124, 5.023, 5.032], "angles_deg": [87.8, 90.0, 90.0]}, "LDA": {"a_b_c_A": [5.079, 4.984, 4.988], "angles_deg": [87.8, 90.0, 90.0]}, "gap_eV": {"r²SCAN+rVV10": 4.97, "r²SCAN": 4.98, "PBEsol": 4.37, "LDA": 4.34, "HSE06": 6.14}, "last_filled_and_first_empty_levels'_shifts_from_the_polar_phase_eV": {"HSE06": [0.0, 0.0]}}}, "r²SCAN+rVV10_structure_of_the_polar_phase": {"cell_A": [[10.253, 0.0, 0.0], [0.0, 10.045, 0.178], [0.0, 0.209, 10.063]], "fractional_positions": {"Hf": "0.0152 0.0089 0.0011; 0.0152 0.0089 0.5011; 0.9835 0.2411 0.2489; 0.9835 0.2411 0.7489; 0.0152 0.5089 0.0011; 0.0152 0.5089 0.5011; 0.9835 0.7411 0.2489; 0.9835 0.7411 0.7489; 0.2347 0.0088 0.2511; 0.2347 0.0088 0.7511; 0.2665 0.2412 0.9989; 0.2665 0.2412 0.4989; 0.2347 0.5088 0.2511; 0.2347 0.5088 0.7511; 0.2665 0.7412 0.9989; 0.2665 0.7412 0.4989; 0.5152 0.0089 0.0011; 0.5152 0.0089 0.5011; 0.4835 0.2411 0.2489; 0.4835 0.2411 0.7489; 0.5152 0.5089 0.0011; 0.5152 0.5089 0.5011; 0.4835 0.7411 0.2489; 0.4835 0.7411 0.7489; 0.7347 0.0088 0.2511; 0.7347 0.0088 0.7511; 0.7665 0.2412 0.9989; 0.7665 0.2412 0.4989; 0.7347 0.5088 0.2511; 0.7347 0.5088 0.7511; 0.7665 0.7412 0.9989; 0.7665 0.7412 0.4989", "O": "0.1302 0.1475 0.1256; 0.1198 0.1475 0.3756; 0.1302 0.1475 0.6256; 0.1198 0.1475 0.8756; 0.0653 0.4140 0.1847; 0.1846 0.4139 0.4348; 0.0653 0.4139 0.6847; 0.1846 0.4139 0.9348; 0.1302 0.6475 0.1256; 0.1198 0.6475 0.3756; 0.1302 0.6475 0.6256; 0.1198 0.6475 0.8756; 0.0653 0.9140 0.1847; 0.1846 0.9139 0.4348; 0.0653 0.9140 0.6847; 0.1846 0.9139 0.9348; 0.3815 0.1055 0.1261; 0.3685 0.1055 0.3761; 0.3815 0.1055 0.6261; 0.3685 0.1055 0.8761; 0.3139 0.3392 0.1818; 0.4361 0.3392 0.4317; 0.3139 0.3392 0.6818; 0.4361 0.3392 0.9317; 0.3815 0.6055 0.1261; 0.3685 0.6055 0.3761; 0.3815 0.6055 0.6261; 0.3685 0.6055 0.8761; 0.3139 0.8392 0.1818; 0.4361 0.8392 0.4317; 0.3139 0.8392 0.6818; 0.4361 0.8392 0.9317; 0.6302 0.1475 0.1256; 0.6198 0.1475 0.3756; 0.6302 0.1475 0.6256; 0.6198 0.1475 0.8756; 0.5653 0.4140 0.1847; 0.6846 0.4139 0.4348; 0.5653 0.4140 0.6847; 0.6846 0.4139 0.9348; 0.6302 0.6475 0.1256; 0.6198 0.6475 0.3756; 0.6302 0.6475 0.6256; 0.6198 0.6475 0.8756; 0.5653 0.9140 0.1847; 0.6846 0.9139 0.4348; 0.5653 0.9140 0.6847; 0.6846 0.9139 0.9348; 0.8815 0.1055 0.1261; 0.8685 0.1055 0.3761; 0.8815 0.1055 0.6261; 0.8685 0.1055 0.8761; 0.8139 0.3392 0.1818; 0.9361 0.3392 0.4317; 0.8139 0.3392 0.6818; 0.9361 0.3392 0.9317; 0.8815 0.6055 0.1261; 0.8685 0.6055 0.3761; 0.8815 0.6055 0.6261; 0.8685 0.6055 0.8761; 0.8139 0.8392 0.1818; 0.9361 0.8392 0.4317; 0.8139 0.8392 0.6818; 0.9361 0.8392 0.9317"}}, "run_times": ["one phase's search with PET-MAD, and its r²SCAN+rVV10 relaxations in our DFT code, 5 runs (96 atoms): 79 to 106 s each on 4 vCPUs (AMD EPYC).", "tighter r²SCAN+rVV10 relaxations of the phases in our DFT code, 5 runs (96 atoms): 50 to 519 s each on 8 vCPUs (AMD EPYC, Intel Xeon).", "one phase's r²SCAN+rVV10 relaxations in our DFT code as a clamped film, with starts and steps from PET-MAD, 6 runs (96 atoms): 79 to 987 s each on 8 vCPUs (AMD EPYC, Intel Xeon).", "r²SCAN+rVV10 single points in our DFT code, with a search for lower electronic states and Bader charges (96 atoms): 2,330 s on 8 vCPUs (AMD EPYC).", "the phases, bands and saddle relaxed again in r²SCAN, in our DFT code, with steps from PET-MAD (96 atoms): 3,909 s on 8 vCPUs (Intel Xeon).", "tighter r²SCAN relaxations of the phases in our DFT code (96 atoms): 239 s on 8 vCPUs (AMD EPYC).", "r²SCAN single points in our DFT code, with a search for lower electronic states (96 atoms): 1,125 s on 8 vCPUs (AMD EPYC).", "the phases, bands and saddle relaxed again in PBEsol, in our DFT code, with steps from PET-MAD (96 atoms): 4,049 s on 8 vCPUs (Intel Xeon).", "tighter PBEsol relaxations of the phases in our DFT code (96 atoms): 191 s on 8 vCPUs (AMD EPYC).", "PBEsol single points in our DFT code, with a search for lower electronic states (96 atoms): 577 s on 8 vCPUs (Intel Xeon).", "the phases, bands and saddle relaxed again in LDA, in our DFT code, with steps from PET-MAD (96 atoms): 3,089 s on 8 vCPUs (AMD EPYC).", "tighter LDA relaxations of the phases in our DFT code (96 atoms): 245 s on 8 vCPUs (AMD EPYC).", "LDA single points in our DFT code, with a search for lower electronic states (96 atoms): 155 s on 8 vCPUs (AMD EPYC).", "HSE06 single points in our DFT code, with a search for lower electronic states (96 atoms): 6,658 s on 16 vCPUs (Intel Xeon)."]}